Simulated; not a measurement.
{"formula": "Y6Fe2Cu", "space_group": "Immm", "property": "Bader charges", "method": {"name": "r²SCAN, with Bader's analysis of the density", "program": "our DFT code", "known_error": "In our tests on over 100 crystals, our DFT code's and VASP's mean charges of an element differed by 0.01 e in the median, and by about 0.3 e at most, in perchlorates, where our DFT code's match a calculation with all the electrons."}, "notes": ["Sites are numbered by element in the order of the structure's list, and are given only where an element's atoms differ by 0.05 e or more.", "A Bader charge is not an oxidation state: in a salt it's usually smaller, and in an alloy it also counts how the atoms share the space.", "Our own script averages the atoms' charges, and gives any maximum of the density on a bond between two like atoms of a non-metal or metalloid to those atoms.", "Electrons between the atoms, as in an electride, count as an atom's unless the density has a maximum there.", "The remaining notes are on the crystal's structure and ground state.", "r²SCAN puts the magnetic metals Cr, Fe and Co too low in energy beside many of their compounds, so one that has been made can seem unstable, most of all where that element is among its competing phases.", "r²SCAN can give a metal moments that are too large, or that the real one lacks, and can choose the wrong order."], "caution": "The crystal's structure or ground state is in some doubt; see the notes after the results.", "values": {"mean_charges_e": {"Y": 1.0, "Fe": -1.87, "Cu": -2.24}, "charges_of_unlike_sites_e": {"Y1": 1.06, "Y2": 0.81, "Y3": 1.12, "Fe1": -1.81, "Fe2": -1.93}, "mean_basin_volumes_Å3": {"Y": 22.2, "Fe": 28.0, "Cu": 36.1}}, "structure": {"cell": {"a": 9.405, "b": 9.7, "c": 9.889}, "sites": [["Y", "8l", 0, 0.1987, 0.1822], ["Y", "8m", 0.3082, 0, 0.2463], ["Y", "8n", 0.3211, 0.2666, 0], ["Fe", "4e", 0.1245, 0, 0], ["Fe", "4i", 0, 0, 0.3904], ["Cu", "2b", 0, 0.5, 0.5], ["Cu", "2d", 0.5, 0, 0.5]], "relaxed_in": "r²SCAN", "starting_structure": "a calculated one from the Alexandria database"}, "ground_state": {"method": "r²SCAN", "program": "our DFT code", "energy_above_hull_meV_per_atom": 100, "magnetic_order": "antiferromagnetic"}, "notes_on_the_results": {"notes": ["The remaining notes are on the crystal's structure and ground state.", "Against the structure on which the magnetic orders were first compared, the lowest one's relaxation strains the crystal by up to 2.5% and shifts atoms by up to 0.07 Å."]}, "run_times": {"this_property": ["Our DFT code, r²SCAN single point with Bader charges (36 atoms, 96 k-points, spin-polarised): 5.0 min on 16 vCPUs (AMD EPYC)."]}}